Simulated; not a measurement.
{"formula": "Y2V2Fe15", "space_group": "R-3m", "property": "relaxed structure and formation energy", "method": {"name": "r²SCAN", "program": "dft", "known_error": "On magnetic metals in our tests, it missed measured formation enthalpies by 0.08 eV per atom and volumes by 2% on average. Its competing phases and elements may have used any of our builds. Put on one zero, their energies agreed within 0.13 meV per atom in nine of ten, but about one magnetic run in fifty ended in another state."}, "notes": ["A learned potential took the relaxation's first steps, and DFT finished it. No distortion of lower symmetry was looked for, except any that an order of spins or orbitals brings, so the crystal may be unstable against one.", "The hull is built from a list of measured and predicted phases of these elements, in the same method. Most of those were relaxed by a learned potential and then loosely by DFT, which in a few left the potential's cell as it was.", "In our tests the cohesive energies of 22 transition metals missed by 0.4 eV per atom on average, and a compound carries its elements' errors in proportion.", "The states at the Fermi level are averaged over about 0.1 eV.", "A label such as Fe1 counts that element's sites, in the structure's order.", "The formation energy is relative to hcp Y (ferromagnetic in r²SCAN, unlike the real metal; the moments lower that metal by about 40 meV per Y atom), bcc V and ferromagnetic bcc Fe.", "Our list of phases has no other structure of this formula, so none was compared.", "r²SCAN puts the magnetic metals Cr, Fe and Co too low in energy beside many of their compounds, so one that has been made can seem unstable, most of all where that element is among its competing phases. In our tests, the formation energies of CoSb, Co₂P, Zr₂Co, HfCo₂, FeGe, FeSi and Cr₃Si lay about 0.1 to 0.2 eV per atom above measured ones, but those of Pt's alloys with Cr or Fe (CrPt₃, FePt, FePt₃ and Fe₃Pt) lay about as far below.", "r²SCAN can give a metal moments that are too large, or that the real one lacks, and can choose the wrong order."], "structure": {"cell": {"a": 8.526, "c": 12.627}, "sites": [["Y", "6c", 0, 0, 0.3471], ["V", "6c", 0, 0, 0.0987], ["Fe", "9d", 0.5, 0, 0.5], ["Fe", "18f", 0.2986, 0, 0], ["Fe", "18h", 0.166, 0.834, 0.1751]], "relaxed_in": "r²SCAN", "before_relaxation": {"source": "a calculated one from the Alexandria database", "space_group": "R-3m", "cell": {"a": 8.385, "c": 12.505}, "sites": [["Y", "6c", 0, 0, 0.3456], ["V", "6c", 0, 0, 0.096], ["Fe", "9d", 0.5, 0, 0.5], ["Fe", "18f", 0.3018, 0, 0], ["Fe", "18h", 0.1658, 0.8342, 0.1745]]}}, "values": {"formation_energy_eV_per_atom": -0.014, "energy_above_hull_meV_per_atom": 55, "cohesive_energy_eV_per_atom": 4.62, "band_gap_eV": 0.0, "states_at_fermi_level_per_eV_per_atom": 0.55, "unenhanced_sommerfeld_coefficient_mJ_per_K2_per_mol_of_atoms": 1.3, "density_g_per_cm3": 7.0, "volume_Å3_per_atom": 13.95, "magnetic_order": "ferrimagnetic", "kind_of_order_is_decided_in_this_method": true, "net_moment_μB_per_formula_unit": 32.76, "dimensions_of_bonding": 3, "is_polar": false, "nearest_neighbours_Å": {"Fe–Fe": 2.46, "V–V": 2.49, "Y–Fe": 3.01}, "neighbours": {"Y": "18 Fe at 3.01 to 3.35 Å and 1 V at 3.14 Å", "V": "1 V at 2.49 Å, 12 Fe (3 at 2.61, 3 at 2.63 and 6 at 2.83 Å) and 1 Y at 3.14 Å", "Fe1": "8 Fe (4 at 2.46 and 4 at 2.47 Å), 2 V at 2.61 Å and 2 Y at 3.35 Å [icosahedron]", "Fe2": "8 Fe at 2.47 to 2.63 Å, 2 V at 2.83 Å and 2 Y at 3.01 Å", "Fe3": "8 Fe at 2.46 to 2.63 Å, 1 V at 2.63 Å and 3 Y (1 at 3.07, 1 at 3.20 and 1 at 3.27 Å) [distorted icosahedron]"}, "shortest_distances_of_other_pairs_Å": {"Y–Y": 3.86}, "lowest_mixture_of_other_formulas": [{"formula": "VFe7", "space_group": "I4/mmm", "share_of_atoms": 0.842, "formation_energy_eV_per_atom": -0.08, "structure_is_from": "our own calculations"}, {"formula": "Y", "share_of_atoms": 0.091}, {"formula": "Y6Fe23", "space_group": "Fm-3m", "share_of_atoms": 0.066, "formation_energy_eV_per_atom": -0.017, "structure_is_from": "the Materials Project"}], "energy_above_that_mixture_meV_per_atom": 55}, "run_times": {"relaxation_and_ground_state": ["The learned potential PET-OMat, first guess at the structure, which DFT may not use (19 atoms): 14 s on 4 vCPUs (AMD EPYC).", "r²SCAN single point (19 atoms, 50 k-points, spin-polarised): 2.4 min on 4 vCPUs (Intel Xeon).", "r²SCAN single point (19 atoms, 175 k-points, spin-polarised, light settings): 81 s on 16 vCPUs (Intel Xeon).", "r²SCAN relaxation, 2 runs (19 atoms, 175 k-points, spin-polarised, 6 steps): 46 to 48 s each on 16 vCPUs (Intel Xeon).", "r²SCAN single point (19 atoms, 175 k-points, light settings): 17 s on 4 vCPUs (Intel Xeon).", "r²SCAN single point, 81 runs (spin-polarised): from 10 s to 8.4 min (both of those: 19 atoms, 175 k-points, light settings) on 16 vCPUs (Intel Xeon), summing to 1.9 h.", "r²SCAN single point with band energies (19 atoms, 400 k-points, bands at 98 k-points, spin-polarised): 60 s on 16 vCPUs (Intel Xeon).", "Together these used 31 vCPU-hours."]}}